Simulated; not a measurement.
{"material": "amorphous Si₆₄B₂₆La₁₀ oxide", "nominal_atomic_percent": {"B": 9.22, "La": 3.55, "O": 64.54, "Si": 22.7}, "how_its_cells_were_made": "The learned potential PET-MAD-S 1.6 cooled 6 melts of about 100 atoms (starting temperature 4200 to 4500 K) at 120 K/ps, with its pressure corrected to DFT's, to 45% of their starting temperature, and then to 300 K in a few ps. VASP, in r²SCAN+rVV10 without spin, then relaxed each glass's atoms and volume at 0 K. Springs kept the hot anions from pairing. So fast a quench leaves more disorder than a real glass has, and the composition may really crystallise or unmix.", "caution": "Some of these results are doubtful; see the notes after them.", "cells": 6, "density": {"method": "The volume that VASP's r²SCAN+rVV10 gave after the learned potential's quench.", "known_error": "It was 4% from the measured density (root mean square) in 45 oxide glasses and dense films.", "g_per_cm3": 2.63}, "thermal_conductivity": {"method": "Calculated by the harmonic theory of Allen and Feldman, in r²SCAN+rVV10 without spin, by our plane-wave PAW DFT code. That relaxed each cell's atoms again at its volume, to 0.003 eV/Å, and found its force constants by perturbation theory, at 500 eV and Γ. They were interpolated to 4×4×4 wavevectors, with the long-ranged forces of the Born charges. A mode's diffusivity sums its couplings to the others by the heat flux, and we gave that sum's delta function a Gaussian's standard deviation of 1.5 to 1.6 meV, which is four spacings of the lower half of the modes. The modes have Bose–Einstein statistics, and the structure is frozen at every temperature. Anharmonicity, the long free paths of sound waves, any electrons' heat and a film's interfaces are left out.", "known_error": "It usually reads low, and it failed its check on films. For about 55 bulk oxide glasses at room temperature, it gave a median 0.8 of the measured value, and 0.65 to 1.1 for eight in ten. About a quarter of those were measured as diffusivities, which we multiplied by our own heat capacities. For 19 oxide and nitride films the median was 0.8 too, but that range was 0.5 to 1.6, and it predicted the changes between one laboratory's films no better than assuming none. In–Zn and In–Ga–Zn oxides read 0.45 to 0.75, and no oxide of Hf or Zr could be checked. Other temperatures are nearly unchecked, and the cold values can be much lower still, as Si₃N₄'s was at 100 K.", "numerical_tests": "In tests on three to fourteen oxide cells each, other k-points, a higher cutoff or HSE06 moved the value at 300 K by under 2%. Twice the atoms moved Al₂O₃'s by 2%, and SiO₂'s by −1 ± 8%. VASP's force constants, with our own sum, agreed within 3% in two cells.", "cautions": ["Some of these results are doubtful; see the notes after them."], "at_300_k_w_per_m_k": 0.692, "its_standard_error_over_the_cells": 0.02, "by_cell_at_300_k_w_per_m_k": {"1": 0.655, "2": 0.673, "3": 0.666, "4": 0.781, "5": 0.683, "6": 0.694}, "thermal_diffusivity_at_300_k_mm2_per_s": 0.403, "by_temperature_w_per_m_k": {"100 K": 0.362, "150 K": 0.486, "200 K": 0.575, "250 K": 0.641, "300 K": 0.692, "400 K": 0.764, "500 K": 0.811, "600 K": 0.843}, "notes_on_the_results": {"cautions": ["In cell 2, some interpolated modes away from Γ are imaginary, and are left out."]}}, "minimum_thermal_conductivity": {"method": "Cahill and Pohl's formula, for comparison, with the speeds of sound from Voigt's averages of VASP's r²SCAN+rVV10 elastic constants. For those a learned potential proposed how the ions follow a strain.", "known_error": "For about 75 oxides and nitrides, the value at 300 K was a median 1.0 times the measured one, and 0.7 to 1.6 for eight in ten. Such cells' Young's moduli average about a fifth under the measured ones, so the speeds are probably a tenth low.", "longitudinal_and_transverse_speeds_km_per_s": [4.58, 2.76], "at_300_k_w_per_m_k": 0.87, "at_high_temperature_w_per_m_k": 0.96}, "thermodynamics": {"method": "Our harmonic sums over the same r²SCAN+rVV10 modes of our DFT code, at constant volume.", "known_error": "They weren't checked against measurements. They leave out anharmonicity, expansion, the glass transition and the configurational entropy.", "heat_capacity_j_per_g_k": {"100 K": 0.254, "150 K": 0.379, "200 K": 0.485, "250 K": 0.575, "300 K": 0.652, "400 K": 0.771, "500 K": 0.855, "600 K": 0.914}, "vibrational_entropy_at_300_k_j_per_k_and_mole_of_atoms": 15.2, "zero_point_energy_mev_per_atom": 106.0}, "vibrations": {"method": "Our sums over the same harmonic r²SCAN+rVV10 modes and Allen–Feldman diffusivities of our DFT code, with the cells pooled. A participation ratio is 1 where all atoms share a mode's energy equally.", "known_error": "They weren't checked against measurements. In four cells of various glasses, VASP's wavenumbers agreed within about 5 cm⁻¹ (root mean square). So small a cell describes the lowest band poorly, and overstates a localised mode's participation ratio.", "columns": ["per cent of the modes", "their mean diffusivity in mm²/s", "per cent of the conductivity at 300 K", "their mean participation ratio at Γ", "per cent of the infrared intensity at Γ, by the Born charges of every cell"], "by_wavenumber_per_cm": {"0 to 100": [8.4, 0.677, 23.6, 0.3, 0.3], "100 to 200": [11.9, 0.537, 25.7, 0.41, 0.9], "200 to 300": [11.0, 0.419, 17.3, 0.42, 1.5], "300 to 400": [11.2, 0.357, 13.4, 0.44, 3.7], "400 to 500": [10.3, 0.299, 9.0, 0.43, 7.0], "500 to 600": [6.1, 0.197, 2.9, 0.32, 3.0], "600 to 700": [6.3, 0.218, 2.7, 0.24, 3.2], "700 to 800": [5.7, 0.259, 2.3, 0.29, 3.7], "800 to 900": [5.1, 0.126, 0.8, 0.19, 6.2], "900 to 1000": [4.7, 0.087, 0.4, 0.12, 10.6], "1000 to 1100": [7.4, 0.191, 1.0, 0.18, 27.5], "1100 to 1200": [5.6, 0.218, 0.6, 0.17, 10.5], "1200 to 1300": [2.0, 0.106, 0.1, 0.07, 4.7], "1300 to 1400": [2.0, 0.128, 0.1, 0.06, 8.2], "1400 to 1500": [1.9, 0.181, 0.1, 0.06, 7.0], "1500 to 1600": [0.4, 0.092, 0.0, 0.03, 1.7], "2000 to 2100": [0.1, 0.013, 0.0, 0.02, 0.2]}}, "dielectric_response": {"method": "Perturbation theory in r²SCAN+rVV10 by our DFT code, on a shifted 2×2×2 mesh, with the ions' part from the harmonic modes at Γ. One soft mode can dominate that part in a cell, so these are medians over every cell.", "known_error": "These weren't themselves checked against measurements. In 356 oxide cells both constants were a median 2% above those of a method in VASP, whose static constant erred by about 25% against measured oxides. That one was 1.6 to 1.8 times too high for five of nine films with much La or Zr, and only 0.4 to 0.6 of the four highest measured constants, those of Nb₂O₅, SrTa₂O₆, LaLuO₃ and a bismuth borate.", "electronic_dielectric_constant": 2.34, "static_dielectric_constant": 5.22, "mean_born_charges_e": {"B": 2.26, "La": 3.78, "O": -1.66, "Si": 3.25}}, "notes_on_the_results": {"caution": ["In these cells, as last relaxed in r²SCAN+rVV10 by our DFT code, boron has only two neighbours within 2 Å at 1 of 55 sites. The learned potential's fast quench often leaves such atoms, which a real glass needn't have. In r²SCAN+rVV10, cells with them typically have a harmonic mode at 1,800 to 2,100 cm⁻¹, which cells without them lack."]}, "run_times": ["r²SCAN+rVV10 relaxation, perturbation theory with a field and Allen–Feldman sums in our DFT code, 6 runs (96 to 104 atoms): 357 to 513 s each on 16 vCPUs (AMD EPYC)."]}